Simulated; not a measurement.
{"material": "BaSnO₃/BaZrO₃ on SrHfO₃(001)", "family": "junctions of perovskite oxides", "design": {"substrate": "SrHfO3", "face": "001", "first": "BaSnO3", "second": "BaZrO3"}, "junction": "BaSnO₃/BaZrO₃ on SrHfO₃(001)", "structure": "perovskite", "substrate": "SrHfO₃", "face": "(001)", "method": {"program": "dft", "version": "0.2.0 for most permittivities and relaxations of superlattices", "settings": "PAW at 520 eV. Each layer is relaxed in r²SCAN as a strained bulk crystal. Its band edges are those of a dielectric-dependent hybrid, which is PBE0 with its share of exact exchange set once to the inverse of the layer's electronic permittivity in r²SCAN. r²SCAN adds the shifts from a finer k-mesh and from spin–orbit coupling. The potentials at the atoms of an r²SCAN superlattice line up the two layers, whose middles are held while the interfaces relax, and the barriers are the mean of its two interfaces'."}, "check_against_measurements": {"summary": "The barrier for holes was compared with five measured junctions (Schafranek et al., 2011; Treske et al., 2015; Baniecki et al., 2017; Kim et al., 2019; Hoffmann et al., 2026), which are too few for a verdict. Two of the five are photoemission values that their authors think 0.3 and 0.4 eV too small, and two more junctions were left out since laboratories disagree. Its mean error was 0.58 eV in a value, more than the measured values' mean size of 0.34 eV, and 0.43 eV in a change between two junctions, which beats predicting no change (0.73 eV) only through one of the five. Two barriers calculated as 1.1 eV were measured as 0.16 and 0.30 eV, and one calculated as −0.54 eV as 0.15 eV. HSE06, which hadn't been chosen beforehand, did better on the same five, with 0.37 eV in a value and 0.16 eV in a change. The barrier for electrons did worse than predicting no change, with a mean error of 1.2 eV on six junctions, whose values were derived from valence offsets and gaps, or from tunnelling fits that their authors call underestimates (Kim et al., 2017 and 2019; Cho et al., 2021). Alloys and the gaps are unchecked.", "properties": {"barrier for holes": {"bar": "missed, with too few cases, an error in a change of 0.43 eV, against a bar of 0.35 and 0.73 for predicting no change, and an error in a value of 0.58 eV, against a bar of 0.17", "least_change_taken_as_resolved": "0.75 eV"}}, "failed": {"barrier for electrons": "an error in a change of 0.83 eV, against a bar of 0.13 and 0.27 for predicting no change"}}, "warnings": "An alloy is one small ordered cell, the interfaces are undoped, and the atoms don't vibrate. Whether a layer could be grown, or would relax its strain, separate or take another structure, is untested. Each bulk layer keeps a centre of inversion, so a ferroelectric is calculated unpolarised. The superlattice's free planes can polarise. In five junctions with a titanate, barring their moves in the plane changed the r²SCAN line-up by up to 0.05 eV. Relaxed in the DFT code's r²SCAN, eleven alloys' lattice constants lay from 0.1% below to 0.8% above the interpolated ones, so an alloy's strains can be out by that much. Two B cations in equal amounts are in rock-salt order, whose gap may be far from a random alloy's. The layers share an AO plane at one interface and a BO₂ plane at the other, and the barriers are the mean of the two. Those planes leave no charge even where the cations' valences differ, so any electron gas is left out.", "definitions": "The barrier for electrons is the second layer's conduction edge less the first's, and that for holes is the first's valence edge less the second's. Of the four methods, the last is the result, and the only one that the check against measurements speaks of. The substrate only sets the lattice in the plane. Strain is positive under tension, against a lattice that in an alloy is interpolated linearly between calculated ones.", "barriers_from_the_first_layer_into_the_second_eV": {"r²SCAN": {"electrons": 2.074, "holes": 0.03}, "HSE06": {"electrons": 2.197, "holes": -0.069}, "dielectric-dependent hybrid": {"electrons": 2.199, "holes": -0.122}, "that hybrid with spin–orbit coupling": {"electrons": 2.168, "holes": -0.121}}, "calculated_alignment": "staggered (type II)", "layers": [{"material": "BaSnO₃", "is_an_ordered_model_of_an_alloy": false, "strains_along_the_cell_vectors_in_the_plane_percent": [-1.06, -1.06], "principal_strains_in_the_plane_percent": [-1.06, -1.06], "strain_along_the_growth_percent": 0.69, "mean_bonds_A": {"Sn–O": 2.056}, "mean_B_O_B_angles_degrees": {"in the plane": 179.9, "across the plane": 179.9}, "electronic_permittivity_r2scan": 4.29, "share_of_exact_exchange": 0.233, "orbitals_of_the_edges_r2scan": {"valence": {"O 2p": 1.0}, "conduction": {"O 2s": 0.267, "Sn 5s": 0.682, "Ba 5s": 0.007, "Ba 6s": 0.044}}, "gap_eV": {"r²SCAN": 1.745, "HSE06": 2.706, "dielectric-dependent hybrid": 3.254, "that hybrid with spin–orbit coupling": 3.259}, "structure_before_relaxing_A": {"symbols": ["O", "O", "O", "O", "O", "O", "O", "O", "O", "O", "O", "O", "Sn", "Sn", "Sn", "Sn", "Ba", "Ba", "Ba", "Ba"], "cell": [[5.78, 0.0, 0.0], [0.0, 5.78, 0.0], [0.0, 0.0, 8.315061]], "positions": [[1.3005, 1.5895, -0.207872], [4.1905, 1.3005, 0.207872], [1.5895, 4.4795, -0.207872], [4.4795, 4.1905, 0.207872], [0.289006, 0.0, 2.078765], [2.600994, 2.89, 2.078765], [1.3005, 1.5895, 4.365403], [4.1905, 1.3005, 3.949658], [1.5895, 4.4795, 4.365403], [4.4795, 4.1905, 3.949658], [-0.289006, 0.0, 6.236295], [3.179006, 2.89, 6.236295], [0.0, 0.0, 0.0], [2.89, 2.89, 0.0], [0.0, 0.0, 4.15753], [2.89, 2.89, 4.15753], [2.89, 0.0, 2.078765], [0.0, 2.89, 2.078765], [2.89, 0.0, 6.236295], [0.0, 2.89, 6.236295]]}, "structure_after_relaxing_A": {"symbols": ["O", "O", "O", "O", "O", "O", "O", "O", "O", "O", "O", "O", "Sn", "Sn", "Sn", "Sn", "Ba", "Ba", "Ba", "Ba"], "cell": [[5.78, 0.0, 0.0], [0.0, 5.78, 0.0], [0.0, 0.0, 8.319366]], "positions": [[1.445065, 1.444938, 8.318442], [4.335065, 1.445062, 0.000925], [1.444935, 4.334938, 8.318442], [4.334935, 4.335062, 0.000925], [0.001171, -1.9e-05, 2.079842], [2.888829, 2.889981, 2.079842], [1.445065, 1.444938, 4.160608], [4.335065, 1.445062, 4.158759], [1.444935, 4.334938, 4.160608], [4.334935, 4.335062, 4.158759], [5.778829, 1.9e-05, 6.239525], [2.891171, 2.890019, 6.239525], [0.0, -0.0, 0.0], [2.89, 2.89, 0.0], [0.0, -0.0, 4.159683], [2.89, 2.89, 4.159683], [2.890042, -4.4e-05, 2.079842], [-4.2e-05, 2.889956, 2.079842], [2.889958, 4.4e-05, 6.239525], [4.2e-05, 2.890044, 6.239525]]}}, {"material": "BaZrO₃", "is_an_ordered_model_of_an_alloy": false, "strains_along_the_cell_vectors_in_the_plane_percent": [-2.81, -2.81], "principal_strains_in_the_plane_percent": [-2.81, -2.81], "strain_along_the_growth_percent": 1.91, "mean_bonds_A": {"Zr–O": 2.089}, "mean_B_O_B_angles_degrees": {"in the plane": 164.4, "across the plane": 179.9}, "electronic_permittivity_r2scan": 4.51, "share_of_exact_exchange": 0.222, "orbitals_of_the_edges_r2scan": {"valence": {"O 2p": 0.984, "Ba 5p": 0.007}, "conduction": {"O 2p": 0.013, "Zr 4d": 0.986}}, "gap_eV": {"r²SCAN": 3.85, "HSE06": 4.834, "dielectric-dependent hybrid": 5.331, "that hybrid with spin–orbit coupling": 5.305}, "structure_before_relaxing_A": {"symbols": ["O", "O", "O", "O", "O", "O", "O", "O", "O", "O", "O", "O", "Zr", "Zr", "Zr", "Zr", "Ba", "Ba", "Ba", "Ba"], "cell": [[5.78, 0.0, 0.0], [0.0, 5.78, 0.0], [0.0, 0.0, 8.554961]], "positions": [[1.3005, 1.5895, -0.213882], [4.1905, 1.3005, 0.213882], [1.5895, 4.4795, -0.213882], [4.4795, 4.1905, 0.213882], [0.288989, 0.0, 2.13874], [2.601011, 2.89, 2.13874], [1.5895, 1.3005, 4.491363], [4.4795, 1.5895, 4.063598], [1.3005, 4.1905, 4.491363], [4.1905, 4.4795, 4.063598], [-0.288989, 0.0, 6.416221], [3.178989, 2.89, 6.416221], [0.0, 0.0, 0.0], [2.89, 2.89, 0.0], [0.0, 0.0, 4.277481], [2.89, 2.89, 4.277481], [2.89, 0.0, 2.13874], [0.0, 2.89, 2.13874], [2.89, 0.0, 6.416221], [0.0, 2.89, 6.416221]]}, "structure_after_relaxing_A": {"symbols": ["O", "O", "O", "O", "O", "O", "O", "O", "O", "O", "O", "O", "Zr", "Zr", "Zr", "Zr", "Ba", "Ba", "Ba", "Ba"], "cell": [[5.78, 0.0, 0.0], [0.0, 5.78, 0.0], [0.0, -0.000864, 8.570932]], "positions": [[1.247481, 1.641677, 8.569029], [4.137481, 1.247459, 0.001903], [1.642519, 4.531677, 8.569029], [4.532519, 4.137459, 0.001903], [0.002539, -0.000216, 2.142733], [2.887461, 2.889784, 2.142733], [1.642519, 1.247027, 4.287369], [4.532519, 1.642109, 4.283563], [1.247481, 4.137027, 4.287369], [4.137481, 4.532109, 4.283563], [5.777461, -0.000648, 6.428199], [2.892539, 2.889352, 6.428199], [0.0, -0.0, 0.0], [2.89, 2.89, 0.0], [0.0, -0.000432, 4.285466], [2.89, 2.889568, 4.285466], [2.890103, -0.000216, 2.142733], [-0.000103, 2.889784, 2.142733], [2.889897, -0.000648, 6.428199], [0.000103, 2.889352, 6.428199]]}}], "superlattice": {"thicknesses_A": {"BaSnO₃": 22.9, "BaZrO₃": 27.9}, "atoms_held": [1, 3, 6, 8, 11, 14, 17, 20, 23, 26, 29, 31, 34, 36, 39, 42, 45, 48, 51, 53, 56, 59, 63, 66, 70, 73, 76, 79, 82, 85, 89, 92, 95, 98, 102, 105, 108, 111, 115, 118], "structure_before_relaxing_A": {"symbols": ["O", "O", "O", "O", "O", "O", "O", "O", "O", "O", "O", "O", "O", "O", "O", "O", "O", "O", "O", "O", "O", "O", "O", "O", "O", "O", "O", "O", "O", "O", "O", "O", "O", "Sn", "Sn", "Sn", "Sn", "Sn", "Sn", "Sn", "Sn", "Sn", "Sn", "Sn", "Ba", "Ba", "Ba", "Ba", "Ba", "Ba", "Ba", "Ba", "Ba", "Ba", "Ba", "O", "O", "O", "O", "O", "O", "O", "O", "O", "O", "O", "O", "O", "O", "O", "O", "O", "O", "O", "O", "O", "O", "O", "O", "O", "O", "O", "O", "O", "O", "O", "O", "O", "O", "O", "O", "O", "O", "O", "Zr", "Zr", "Zr", "Zr", "Zr", "Zr", "Zr", "Zr", "Zr", "Zr", "Zr", "Zr", "Zr", "Ba", "Ba", "Ba", "Ba", "Ba", "Ba", "Ba", "Ba", "Ba", "Ba", "Ba", "Ba", "Ba"], "cell": [[5.78, 0.0, 0.0], [0.0, 5.78, 0.0], [0.0, -0.002808, 50.733786]], "positions": [[1.445065, 1.44213, 50.732861], [1.445065, 1.444938, 8.318442], [1.445065, 1.444938, 16.637808], [4.335065, 1.445062, 8.320291], [4.335065, 1.445062, 16.639657], [1.444935, 4.33213, 50.732861], [1.444935, 4.334938, 8.318442], [1.444935, 4.334938, 16.637808], [4.334935, 4.335062, 8.320291], [4.334935, 4.335062, 16.639657], [0.001171, -1.9e-05, 2.079842], [0.001171, -1.9e-05, 10.399208], [0.001171, -1.9e-05, 18.718574], [2.888829, 2.889981, 2.079842], [2.888829, 2.889981, 10.399208], [2.888829, 2.889981, 18.718574], [1.445065, 1.444938, 4.160608], [1.445065, 1.444938, 12.479974], [1.445065, 1.444938, 20.79934], [4.335065, 1.445062, 4.158759], [4.335065, 1.445062, 12.478125], [4.335065, 1.445062, 20.797491], [1.444935, 4.334938, 4.160608], [1.444935, 4.334938, 12.479974], [1.444935, 4.334938, 20.79934], [4.334935, 4.335062, 4.158759], [4.334935, 4.335062, 12.478125], [4.334935, 4.335062, 20.797491], [5.778829, 1.9e-05, 6.239525], [5.778829, 1.9e-05, 14.558891], [2.891171, 2.890019, 6.239525], [2.891171, 2.890019, 14.558891], [2.891171, 2.890019, 22.878257], [0.0, 0.0, -0.0], [0.0, 0.0, 8.319366], [0.0, 0.0, 16.638732], [2.89, 2.89, 8.319366], [2.89, 2.89, 16.638732], [0.0, 0.0, 4.159683], [0.0, 0.0, 12.479049], [0.0, 0.0, 20.798415], [2.89, 2.89, 4.159683], [2.89, 2.89, 12.479049], [2.89, 2.89, 20.798415], [2.890042, -4.4e-05, 2.079842], [2.890042, -4.4e-05, 10.399208], [2.890042, -4.4e-05, 18.718574], [5.779958, 2.889956, 2.079842], [5.779958, 2.889956, 10.399208], [5.779958, 2.889956, 18.718574], [2.889958, 4.4e-05, 6.239525], [2.889958, 4.4e-05, 14.558891], [4.2e-05, 2.890044, 6.239525], [4.2e-05, 2.890044, 14.558891], [4.2e-05, 2.890044, 22.878257], [1.247481, 1.642325, 25.019087], [1.247481, 1.641461, 33.590019], [1.247481, 1.640597, 42.160951], [4.137481, 1.247243, 25.022893], [4.137481, 1.246379, 33.593825], [4.137481, 1.245515, 42.164756], [4.137481, 1.247459, 0.001903], [1.642519, 4.532325, 25.019087], [1.642519, 4.531461, 33.590019], [1.642519, 4.530597, 42.160951], [4.532519, 4.137243, 25.022893], [4.532519, 4.136379, 33.593825], [4.532519, 4.135515, 42.164756], [4.532519, 4.137459, 0.001903], [0.002539, -0.000432, 27.163723], [0.002539, -0.001296, 35.734655], [0.002539, -0.00216, 44.305587], [2.887461, 2.889568, 27.163723], [2.887461, 2.888704, 35.734655], [2.887461, 2.88784, 44.305587], [1.642519, 1.246811, 29.308359], [1.642519, 1.245947, 37.879291], [1.642519, 1.245083, 46.450223], [4.532519, 1.641893, 29.304553], [4.532519, 1.641029, 37.875485], [4.532519, 1.640165, 46.446417], [1.247481, 4.136811, 29.308359], [1.247481, 4.135947, 37.879291], [1.247481, 4.135083, 46.450223], [4.137481, 4.531893, 29.304553], [4.137481, 4.531029, 37.875485], [4.137481, 4.530165, 46.446417], [5.777461, 0.0, 22.878257], [5.777461, -0.000864, 31.449189], [5.777461, -0.001728, 40.020121], [5.777461, -0.002592, 48.591053], [2.892539, 2.889136, 31.449189], [2.892539, 2.888272, 40.020121], [2.892539, 2.887408, 48.591053], [0.0, -0.000216, 25.02099], [0.0, -0.00108, 33.591922], [0.0, -0.001944, 42.162854], [2.89, 2.889784, 25.02099], [2.89, 2.88892, 33.591922], [2.89, 2.888056, 42.162854], [2.89, 2.89, 0.0], [0.0, -0.000648, 29.306456], [0.0, -0.001512, 37.877388], [0.0, -0.002376, 46.44832], [2.89, 2.889352, 29.306456], [2.89, 2.888488, 37.877388], [2.89, 2.887624, 46.44832], [2.890103, -0.000432, 27.163723], [2.890103, -0.001296, 35.734655], [2.890103, -0.00216, 44.305587], [5.779897, 2.889568, 27.163723], [5.779897, 2.888704, 35.734655], [5.779897, 2.88784, 44.305587], [2.889897, 0.0, 22.878257], [2.889897, -0.000864, 31.449189], [2.889897, -0.001728, 40.020121], [2.889897, -0.002592, 48.591053], [0.000103, 2.889136, 31.449189], [0.000103, 2.888272, 40.020121], [0.000103, 2.887408, 48.591053]]}, "structure_after_relaxing_A": {"symbols": ["O", "O", "O", "O", "O", "O", "O", "O", "O", "O", "O", "O", "O", "O", "O", "O", "O", "O", "O", "O", "O", "O", "O", "O", "O", "O", "O", "O", "O", "O", "O", "O", "O", "Sn", "Sn", "Sn", "Sn", "Sn", "Sn", "Sn", "Sn", "Sn", "Sn", "Sn", "Ba", "Ba", "Ba", "Ba", "Ba", "Ba", "Ba", "Ba", "Ba", "Ba", "Ba", "O", "O", "O", "O", "O", "O", "O", "O", "O", "O", "O", "O", "O", "O", "O", "O", "O", "O", "O", "O", "O", "O", "O", "O", "O", "O", "O", "O", "O", "O", "O", "O", "O", "O", "O", "O", "O", "O", "O", "Zr", "Zr", "Zr", "Zr", "Zr", "Zr", "Zr", "Zr", "Zr", "Zr", "Zr", "Zr", "Zr", "Ba", "Ba", "Ba", "Ba", "Ba", "Ba", "Ba", "Ba", "Ba", "Ba", "Ba", "Ba", "Ba"], "cell": [[5.78, 0.0, 0.0], [0.0, 5.78, 0.0], [0.0, -0.002808, 50.733786]], "positions": [[1.383164, 1.486976, 50.699259], [1.445065, 1.444938, 8.318442], [1.430666, 1.45945, 16.639038], [4.335065, 1.445062, 8.320291], [4.320664, 1.430577, 16.640181], [1.486603, 4.398369, 50.698969], [1.444935, 4.334938, 8.318442], [1.459526, 4.349443, 16.639077], [4.334935, 4.335062, 8.320291], [4.349515, 4.320589, 16.6402], [0.000677, 0.002326, 2.074865], [0.001171, -1.9e-05, 10.399208], [0.000662, 1.7e-05, 18.720684], [2.890159, 2.892415, 2.089923], [2.888829, 2.889981, 10.399208], [2.889632, 2.889922, 18.72069], [1.458917, 1.431101, 4.156332], [1.445065, 1.444938, 12.479974], [1.489649, 1.400561, 20.804594], [4.350303, 1.460629, 4.155169], [4.335065, 1.445062, 12.478125], [4.379939, 1.489838, 20.804126], [1.429343, 4.322532, 4.156695], [1.444935, 4.334938, 12.479974], [1.400634, 4.290551, 20.80463], [4.320868, 4.352053, 4.155607], [4.334935, 4.335062, 12.478125], [4.290403, 4.379836, 20.803884], [5.778938, 0.000914, 6.239496], [5.778829, 1.9e-05, 14.558891], [2.890739, 2.890596, 6.239894], [2.891171, 2.890019, 14.558891], [2.89047, 2.889903, 22.884394], [0.00033, 0.004059, -0.038474], [0.0, -0.0, 8.319366], [5.1e-05, 5e-06, 16.63982], [2.89, 2.89, 8.319366], [2.890159, 2.889992, 16.639823], [-0.000166, 0.001761, 4.155407], [0.0, 0.0, 12.479049], [0.00015, 8.2e-05, 20.803719], [2.889859, 2.891722, 4.161986], [2.89, 2.89, 12.479049], [2.89018, 2.890046, 20.803714], [2.890124, 0.003747, 2.08955], [2.890042, -4.4e-05, 10.399208], [2.890147, 3.5e-05, 18.717925], [5.779865, 2.893759, 2.089639], [5.779958, 2.889956, 10.399208], [5.780168, 2.890083, 18.7179], [2.889879, 0.00112, 6.240383], [2.889958, 4.4e-05, 14.558891], [-1.5e-05, 2.89105, 6.240409], [4.2e-05, 2.890044, 14.558891], [0.000147, 2.890028, 22.862529], [1.253114, 1.636722, 25.02454], [1.247481, 1.641461, 33.590019], [1.247265, 1.641741, 42.161861], [4.143094, 1.252713, 25.025187], [4.137481, 1.246379, 33.593825], [4.137401, 1.246263, 42.164137], [4.295215, 1.387308, -0.034214], [1.637057, 4.526683, 25.024614], [1.642519, 4.531461, 33.590019], [1.642585, 4.532116, 42.161834], [4.527063, 4.142762, 25.025184], [4.532519, 4.136379, 33.593825], [4.532982, 4.136682, 42.16408], [4.397031, 4.298421, -0.034392], [0.00061, -0.000498, 27.1596], [0.002539, -0.001296, 35.734655], [0.000772, 0.000164, 44.310212], [2.889549, 2.889449, 27.159602], [2.887461, 2.888704, 35.734655], [2.889455, 2.890102, 44.303227], [1.642395, 1.24703, 29.305323], [1.642519, 1.245947, 37.879291], [1.644758, 1.246122, 46.448664], [4.532535, 1.641884, 29.303846], [4.532519, 1.641029, 37.875485], [4.534496, 1.645086, 46.448276], [1.247695, 4.13704, 29.305252], [1.247481, 4.135947, 37.879291], [1.245782, 4.135792, 46.448579], [4.137521, 4.531911, 29.30389], [4.137481, 4.531029, 37.875485], [4.135088, 4.535232, 46.448095], [5.779774, -0.000149, 22.884401], [5.778481, -0.001003, 31.447614], [5.777461, -0.001728, 40.020121], [5.780159, 0.000281, 48.586545], [2.89152, 2.889017, 31.447615], [2.892539, 2.888272, 40.020121], [2.890711, 2.890222, 48.580436], [0.000114, -0.000257, 25.022927], [0.0, -0.00108, 33.591922], [-0.000173, -0.000733, 42.16422], [2.890107, 2.889729, 25.022928], [2.89, 2.88892, 33.591922], [2.890244, 2.889241, 42.162045], [2.890693, 2.8936, -0.032376], [-5.5e-05, -0.000589, 29.304589], [0.0, -0.001512, 37.877388], [0.000209, 0.00058, 46.452509], [2.890144, 2.889415, 29.304589], [2.89, 2.888488, 37.877388], [2.89021, 2.89068, 46.442442], [2.890059, -0.000343, 27.158045], [2.890103, -0.001296, 35.734655], [2.890228, 3.1e-05, 44.307186], [5.780041, 2.889648, 27.158034], [5.779897, 2.888704, 35.734655], [5.780022, 2.889994, 44.307151], [2.890071, -7e-06, 22.862551], [2.889873, -0.000698, 31.447464], [2.889897, -0.001728, 40.020121], [2.890078, 0.001548, 48.603609], [0.000155, 2.889299, 31.447467], [0.000103, 2.888272, 40.020121], [-0.000179, 2.891543, 48.603824]]}}, "run_times": ["r²SCAN relaxation of a strained layer in the DFT code, 4 runs (20 atoms): 43 to 66 s each on 16 vCPUs (AMD EPYC, Intel Xeon).", "r²SCAN bands and permittivity of a strained layer in the DFT code, 2 runs (20 atoms): 62 to 161 s each on 16 vCPUs (AMD EPYC, Intel Xeon).", "r²SCAN, HSE06, dielectric-dependent hybrid and spin–orbit levels of a strained layer in the DFT code, 2 runs (20 atoms): 144 to 171 s each on 16 vCPUs (AMD EPYC, Intel Xeon).", "r²SCAN relaxation of the superlattice (120 atoms): 265 s on 16 vCPUs (Intel Xeon)."]}